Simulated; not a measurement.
{"formula": "La2CoRu", "space_group": "P2_1/m", "property": "Bader charges", "method": {"name": "r²SCAN, with Bader's analysis of the density", "program": "our DFT code", "known_error": "In our tests on over 100 crystals, our DFT code's and VASP's mean charges of an element differed by 0.01 e in the median, and by about 0.3 e at most, in perchlorates, where our DFT code's match a calculation with all the electrons."}, "notes": ["A Bader charge is not an oxidation state: in a salt it's usually smaller, and in an alloy it also counts how the atoms share the space.", "Our own script averages the atoms' charges, and gives any maximum of the density on a bond between two like atoms of a non-metal or metalloid to those atoms.", "Electrons between the atoms, as in an electride, count as an atom's unless the density has a maximum there.", "The remaining notes are on the crystal's structure and ground state.", "r²SCAN puts the magnetic metals Cr, Fe and Co too low in energy beside many of their compounds, so one that has been made can seem unstable, most of all where that element is among its competing phases.", "r²SCAN can give a metal moments that are too large, or that the real one lacks, and can choose the wrong order."], "structure": {"cell": {"a": 6.213, "b": 4.085, "c": 8.548, "beta": 113.83}, "sites": [["La", "2e", 0.2044, 0.25, 0.4264], ["La", "2e", 0.7113, 0.25, 0.9331], ["Co", "2e", 0.6743, 0.25, 0.2765], ["Ru", "2e", 0.1608, 0.25, 0.7773]], "relaxed_in": "r²SCAN", "starting_structure": "a calculated one from the Alexandria database"}, "values": {"mean_charges_e": {"La": 1.17, "Co": -0.83, "Ru": -1.5}, "mean_basin_volumes_Å3": {"La": 25.4, "Co": 21.4, "Ru": 27.1}}, "ground_state": {"method": "r²SCAN", "program": "our DFT code", "energy_above_hull_meV_per_atom": 165, "magnetic_order": "antiferromagnetic"}, "run_times": {"this_property": ["Our DFT code, r²SCAN single point with Bader charges (16 atoms, 240 k-points, spin-polarised): 95 s on 16 vCPUs (AMD EPYC)."]}}